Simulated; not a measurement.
{"formula": "Ni3Sn", "space_group": "P6_3/mmc", "property": "orbital make-up of the electronic states", "method": {"name": "r²SCAN, with Löwdin's projections of the states", "program": "our DFT code", "known_error": "In our tests on 61 crystals, our DFT code and VASP agreed within 0.05 eV on a centre and 1 point on a share nine times in ten, but another choice of orbitals often changes a share by 10 to 60% of itself, and typically moves a centre by 0.1 eV, or by 0.3 for an early metal's d and 0.7 for a metal's p."}, "notes": ["Our DFT code projects the states on free atoms' orbitals, made orthogonal by Löwdin's method, and our own script averages over energy, so counts and shares are approximate.", "A shell's centre is the mean energy of the middle 80% of its filled states, over all its element's atoms, and its marks are the means around their 10% and 90% points. Its count includes its share of the bonds, so a formally empty shell has one too.", "Energies are from the Fermi level, and states are counted down to −12 eV, or −17 for Sn 5s and Sn 5p. A shell may have gaps between its marks, so its centre is a mean and needn't be a level. Weight in a distant band can pull a mark far out, and the centre too.", "Densities of states are of both spins, and are converged to about 5%, except beside narrow peaks and in dips. Those at the Fermi level are averaged over about 0.1 eV, so beside a steep edge they take in its tail.", "The rest of the states lies in shells that aren't named, such as most elements' outer s, or in no orbital, as between the atoms. Most metals' empty p shells aren't projected on, so their neighbours' counts and shares take in part of that weight.", "These states are calculated without spin–orbit coupling, which would split Sn 5p."], "values": {"filled_shells": {"Ni 3d": {"electrons_per_atom": 8.9, "centre_eV": -1.83, "lower_mark_eV": -3.6, "upper_mark_eV": -0.6}, "Sn 5s": {"electrons_per_atom": 1.4, "centre_eV": -8.67, "lower_mark_eV": -10.8, "upper_mark_eV": -4.0}, "Sn 5p": {"electrons_per_atom": 3.0, "centre_eV": -4.46, "lower_mark_eV": -7.3, "upper_mark_eV": -2.0}}, "states_at_the_fermi_level_per_eV_per_atom": 0.51, "mean_states_per_eV_per_atom_in_ranges_from_the_fermi_level": {"−1.5 to 0 eV": 2.13, "−0.3 to 0 eV": 0.8, "0 to 0.3 eV": 0.52, "0 to 1.5 eV": 0.45}, "shares_at_the_fermi_level_percent": {"Ni 3d": 80, "Sn 5p": 11, "Sn 5s": 2, "the rest": 7}, "states_at_the_fermi_level_per_eV_per_atom_of_its_element": {"Ni 3d": 0.54, "Sn 5s": 0.043, "Sn 5p": 0.22}}, "structure": {"cell": {"a": 5.245, "c": 4.207}, "sites": [["Ni", "6h", 0.8406, 0.6812, 0.25], ["Sn", "2c", "1/3", "2/3", 0.25]], "relaxed_in": "r²SCAN", "starting_structure": "a measured one from the Crystallography Open Database"}, "ground_state": {"method": "r²SCAN", "program": "our DFT code", "energy_above_hull_meV_per_atom": 8, "magnetic_order": "none"}, "notes_on_the_results": {"notes": ["Within 1.5 eV of the Fermi level the density of states, per eV and atom and averaged over about 0.1 eV, is highest (4.32) at −0.95 eV. It stays above half of that from −1.38 to −0.83 eV. Within 1.5 eV of the Fermi level it is lowest (0.31) at the upper end of that range."]}, "run_times": {"this_property": ["Our DFT code, r²SCAN single point with density of states (8 atoms, 576 k-points, 3,600-point k-mesh for the density of states): 18 s on 4 vCPUs (AMD EPYC)."]}}